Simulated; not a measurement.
{"formula": "Ag2SnSe2S", "space_group": "Cmc2_1", "property": "electronic permittivity and Born charges", "method": {"name": "HSE06 perturbation theory, with the ions held, on the structure from r²SCAN+rVV10", "program": "dft", "known_error": "In our tests of HSE06 on 19 crystals without moments, the electronic permittivity was typically 2% from the measured one, and at worst 35% too low."}, "notes": ["The structure's stability wasn't tested in HSE06.", "The remaining notes are on the crystal's structure and ground state.", "The ground state's two gaps alone don't show whether spin–orbit coupling has inverted the bands.", "r²SCAN+rVV10 puts Cu's and Ag's filled d levels too high, so such a compound's gap is typically 0.6 to 1.1 eV too narrow, and can close."], "caution": "Some of these results are doubtful; see the notes after them.", "structure": {"cell": {"a": 12.493, "b": 7.324, "c": 6.826}, "sites": [["Ag", "8b", 0.1465, 0.1598, 0], ["Sn", "4a", 0, 0.3315, 0.4779], ["Se", "8b", 0.1699, 0.178, 0.3801], ["S", "4a", 0, 0.3517, 0.8466]], "relaxed_in": "r²SCAN+rVV10", "starting_structure": "a calculated one from the Alexandria database"}, "values": {"electronic_permittivity": null, "refractive_index": null, "principal_refractive_indices": null, "birefringence": null, "reflectance_below_the_gap": null, "electronic_polarisability_Å3_per_formula_unit": null, "electronic_permittivity_tensor": null, "born_charges_e": null}, "ground_state": {"method": "r²SCAN+rVV10", "program": "dft", "energy_above_hull_meV_per_atom": 39, "magnetic_order": "none"}, "notes_on_the_results": {"notes": ["The numbers that follow are only as calculated, and are too unsure to count as results. The response to a field didn't converge with the k-points of our usual mesh, and no finer one was run. The DFT code puts the error of ε∞ at 0.43.", "Electronic permittivity ε∞, with the ions held: 7.34 along a, 7.37 along b and 7.66 along c, with a mean of 7.45. Well below the gap and above the vibrations, the mean gives a refractive index of 2.730, and the birefringence is 0.059.", "Born charges in e, as means over directions: Ag +1.13, Sn +3.14 (principal values +2.92, +3.06 and +3.45), Se −1.59 (principal values −2.09, −1.36 and −1.32), S −2.22 (principal values −3.86, −1.58 and −1.23).", "Where the gap without exact exchange is narrow or closed, as it is here, HSE06's electronic permittivity can be far off.", "Spin–orbit coupling may invert the bands, and these values, which leave it out, could then be far off."]}, "run_times": {"this_property": ["HSE06 single point (12 atoms, 36 k-points): 27 s on 16 vCPUs (AMD EPYC).", "HSE06 DFPT permittivity and Born charges with their ground state (12 atoms, 36 k-points, 8×8×8 k-mesh for the field's response in a reduced basis, 2×2×2 k-mesh for the exact exchange in that response): 74 min on 32 vCPUs (Intel Xeon).", "Together these used 40 vCPU-hours."]}}